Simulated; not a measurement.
{"formula": "Sr4Sn3O10", "space_group": "I4/mmm", "property": "large polarons", "method": {"name": "r²SCAN, by Fröhlich's model and Feynman's solution of it, from the band masses, the Born charges and the vibrations at Γ", "program": "dft", "known_error": "In our tests on six simple semiconductors and halides, the electrons' coupling lay within 20% of the value that follows from measurements in five (listed by Devreese, arXiv:cond-mat/0004497) and was half of it in CuCl (whose measured phonon we took from memory), and holes, edges of d or f bands and compounds of Pb, Bi or Po weren't tested."}, "notes": ["Spin–orbit coupling is left out. Where an edge is made of the levels of Sn, other than s levels, it can change that carrier's mass severalfold, and the other values change with the mass.", "Masses are in electron masses, at the polar phonons' energy from each band edge, and α is the Fröhlich coupling. The model leaves out short-range forces, which can trap a carrier whatever its α.", "Here k is in the reciprocal vectors of the cell that is given.", "The remaining notes are on the crystal's structure and ground state.", "The gap in r²SCAN is typically 20 to 30% too narrow, by our tests."], "values": {"electron_frohlich_coupling": 2.22, "electron_polaron_binding_meV": 117, "electron_polaron_mass_m_e": 0.52, "hole_frohlich_coupling": 5.02, "hole_polaron_binding_meV": 275, "hole_polaron_mass_m_e": null, "mean_longitudinal_polar_phonon_meV": 51}, "structure": {"cell": {"a": 4.063, "c": 28.777}, "sites": [["Sr", "4e", 0, 0, 0.2963], ["Sr", "4e", 0, 0, 0.4304], ["Sn", "2a", 0, 0, 0], ["Sn", "4e", 0, 0, 0.1416], ["O", "4c", 0, 0.5, 0], ["O", "4e", 0, 0, 0.0706], ["O", "4e", 0, 0, 0.2127], ["O", "8g", 0, 0.5, 0.14]], "relaxed_in": "r²SCAN", "starting_structure": "a calculated one from the Open Quantum Materials Database"}, "ground_state": {"method": "r²SCAN", "program": "dft", "energy_above_hull_meV_per_atom": 20, "magnetic_order": "none"}, "notes_on_the_results": {"notes": ["ε∞ is 3.77 and ε₀ is 27.9, and 1/ε∞ − 1/ε₀, as a mean over directions, is 0.229. The longitudinal polar modes that screen most lie between 20 and 97 meV. One mean stands for them only roughly.", "Electrons, at Γ: the conductivity mass is 0.33, and α uses ⟨√m⟩² = 0.33. Summed over the polar modes, α is 2.22, and with a mean phonon of 51 meV the length √(ħ/2mω) is 15.0 Å. The polaron is bound by 117 meV, and its mass is 0.52.", "Holes, at the zone-boundary point k = (0.5, 0.5, 0): the conductivity mass is 2.1, and α uses ⟨√m⟩² = 1.7. Summed over the polar modes, α is 5.02, and with a mean phonon of 51 meV the length √(ħ/2mω) is 6.7 Å. The polaron is bound by 275 meV, and its mass is 10. With the band's anisotropy, the coupling adds to the polaron's mass, to first order, as α = 5.81 would in a round band. By direction and band, the masses run from about 0.69 to 3.9 or more, so one mass stands for them only roughly. The polaron's mass counts as no value, since at so strong a coupling it rises steeply with any error in α, and the carrier may trap itself.", "Each band within 0.12 eV of an edge is calculated out to 0.4 Å⁻¹ from it, and interpolated smoothly between the calculated directions. The conductivity mass is from the carriers' mean squared speed in those bands, by Boltzmann's weights. Their kT is set to two fifths of the phonons' energy, so that a parabolic band's current would be carried at that energy.", "For the coupling and the range of masses, a band is taken as a parabola in each direction, which understates α and the polaron's mass where it flattens further out. Where it doesn't reach the phonons' energy, the parabola is fitted where it comes nearest to that, and is rough. In the coupling, a split-off band counts by its Boltzmann factor at 300 K, or is left out if it's over 0.04 eV away and flat in some direction. A polaron's mass is the conductivity mass times the factor that Feynman's whole solution gives for the ellipsoid that best fits its band."]}, "run_times": {"this_property": ["r²SCAN DFPT Γ-point phonons, permittivity and Born charges with their ground state (17 atoms, 49 k-points, 128-point k-mesh for the field's response in a reduced basis): 11 min on 16 vCPUs (AMD EPYC).", "r²SCAN single point with band energies, 2 runs (17 atoms, 49 k-points): 27 s (bands at 49 k-points) and 27 s (bands at 42 k-points) on 4 vCPUs (AMD EPYC).", "Together these used 3.1 vCPU-hours."]}}